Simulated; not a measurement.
{"formula": "K2ReBr2Cl4", "space_group": "C2/m", "property": "electric field gradients and quadrupole couplings", "method": {"name": "r²SCAN+rVV10", "program": "dft", "known_error": "In our tests on 74 crystals, none a known magnet or with a U, 83 quadrupole couplings lay typically 10% from the measured ones, but small ones can be far off, and in four salts with nearly degenerate d orbitals Fe's Mössbauer splittings were mostly 1.6 to 3 times too large."}, "notes": ["The gradients are for atoms at rest. Vzz is the tensor's principal value of largest size. A coupling is the size of eQVzz/h, for the isotope's tabulated quadrupole moment Q (Stone, IAEA, INDC(NDS)-0833, 2021). The gradients are calculated with harder PAW data than usual, which can change the gradients at elements other than Re by about a tenth.", "Spin–orbit coupling is left out, which can move the gradients at and beside Re. In our tests it moved some heavy elements' by next to nothing, and Bi's in Bi₂Se₃ by over half.", "The gradients are those of the magnetic state, whose order, uneven filling of the orbitals or slight distortion can give a site a gradient or an asymmetry that the structure's symmetry forbids. Where it makes a site's atoms differ, the largest is given. An NQR line leaves out the hyperfine field of that order, which would split it.", "The remaining notes are on the crystal's structure and ground state.", "Without a U, the gap in r²SCAN+rVV10 of a compound with moments on an open d shell can be several times too narrow.", "With spin–orbit coupling a gap in r²SCAN+rVV10 is usually too narrow, so it needn't be nearer the real one than the gap without.", "The magnetic orders were compared without spin–orbit coupling, which is strong on Re, and can change which is lowest.", "r²SCAN+rVV10 can choose the wrong magnetic order, or give one to a crystal that really has none."], "values": {"sites": {"K": {"Vzz_1e21_V_per_m2": 0.25, "asymmetry": 0.31, "isotope": "39K", "quadrupole_coupling_size_MHz": 0.362, "highest_NQR_line_MHz": 0.184}, "Re": {"Vzz_1e21_V_per_m2": 7.61, "asymmetry": 0.04, "Vzz_axis": "towards a neighbouring Br", "isotope": "187Re", "quadrupole_coupling_size_MHz": 357, "highest_NQR_line_MHz": 107}, "Br": {"Vzz_1e21_V_per_m2": 30.7, "asymmetry": 0.02, "isotope": "79Br", "quadrupole_coupling_size_MHz": 230, "highest_NQR_line_MHz": 115}, "Cl": {"Vzz_1e21_V_per_m2": 13.8, "asymmetry": 0.01, "isotope": "35Cl", "quadrupole_coupling_size_MHz": 27.3, "highest_NQR_line_MHz": 13.7}}}, "structure": {"cell": {"a": 12.241, "b": 6.957, "c": 7.043, "beta": 124.94}, "sites": [["K", "4i", 0.2492, 0, 0.7693], ["Re", "2a", 0, 0, 0], ["Br", "4i", 0.2485, 0, 0.2964], ["Cl", "8j", 0.0235, 0.2393, 0.788]], "relaxed_in": "r²SCAN+rVV10", "starting_structure": "a calculated one from the Alexandria database"}, "ground_state": {"method": "r²SCAN+rVV10", "program": "dft", "energy_above_hull_meV_per_atom": 3, "magnetic_order": "antiferromagnetic"}, "notes_on_the_results": {"notes": ["By Löwdin's projections, Re's d orbitals hold 5.34 electrons, and dxy + dx²−y² − (dxz + dyz)/2 − dz² is −0.05, with z along the axis of Vzz. These counts move charge from anions to cations, so they compare only between sites with like neighbours, and to about 0.03 electron. A positive imbalance makes Vzz more positive, but uneven p orbitals, which aren't counted, often outweigh it."]}, "run_times": {"this_property": ["r²SCAN+rVV10 single point with electric field gradients (18 atoms, 90 k-points, spin-polarised, 800 eV cutoff): 56 s on 16 vCPUs (AMD EPYC).", "r²SCAN+rVV10 single point (18 atoms, 90 k-points, spin-polarised): 55 s on 16 vCPUs (Intel Xeon).", "Together these used 30 vCPU-minutes."]}}